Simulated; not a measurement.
{"formula": "RuCu4Zn5", "space_group": "Pmmm", "property": "Mössbauer parameters", "of": {"nucleus": "99Ru"}, "method": {"name": "r²SCAN", "program": "dft", "known_error": "In our tests its isomer shifts missed 11 measured ones by 0.06 mm/s on average, of a range of 1.9."}, "notes": ["The parameters are for atoms at rest. Velocities are for the γ ray of 89.4 keV. The coupling is eQVzz, for the excited level's tabulated quadrupole moment Q of +231 mb (Stone, IAEA, INDC(NDS)-0833, 2021).", "The hyperfine field rests on the calculated magnetic order, leaves out its orbital and dipolar parts, which can be as large, and isn't given as a value. In our tests on two oxides, with parallel spins, it was 0.9 and 2.9 times the measured one.", "The isomer shift is against Ru metal, from the density at the nucleus by a straight line that is fitted to the measured shifts of 11 sites. Four of those are complex ions, which we calculated in salts of our own choice. We haven't compared this nucleus's calculated couplings with measured ones.", "The gradients are those of the magnetic state, whose order, uneven filling of the orbitals or slight distortion can give a site a gradient or an asymmetry that the structure's symmetry forbids.", "The remaining notes are on the crystal's structure and ground state.", "r²SCAN can give a metal moments that are too large, or that the real one lacks, and can choose the wrong order."], "caution": "Some of these results are doubtful; see the notes after them.", "values": {"sites": {"Ru": {"isomer_shift_mm_per_s": -0.52, "quadrupole_coupling_mm_per_s": -0.15, "Vzz_1e21_V_per_m2": -1.95, "asymmetry": 0.55, "Vzz_axis": "along a (towards a neighbouring Ru)", "contact_hyperfine_field_T": null}}}, "structure": {"cell": {"a": 2.817, "b": 3.154, "c": 14.233}, "sites": [["Ru", "1a", 0, 0, 0], ["Cu", "2q", 0, 0, 0.2042], ["Cu", "2q", 0, 0, 0.401], ["Zn", "1h", 0.5, 0.5, 0.5], ["Zn", "2t", 0.5, 0.5, 0.106], ["Zn", "2t", 0.5, 0.5, 0.3035]], "relaxed_in": "r²SCAN", "starting_structure": "a calculated one from the Alexandria database"}, "ground_state": {"method": "r²SCAN", "program": "dft", "energy_above_hull_meV_per_atom": 44, "magnetic_order": "antiferromagnetic"}, "notes_on_the_results": {"notes": ["At Ru, a coarser mesh of k-points changes the quadrupole coupling by 0.01 mm/s.", "At Ru the calculation gives a contact hyperfine field of size 19.4 T.", "By Löwdin's projections, Ru's d orbitals hold 7.84 electrons, and dxy + dx²−y² − (dxz + dyz)/2 − dz² is +0.18, with z along the axis of Vzz. These counts move charge from anions to cations, so they compare only between sites with like neighbours, and to about 0.03 electron. A positive imbalance makes Vzz more positive, but uneven p orbitals, which aren't counted, often outweigh it.", "The remaining notes are on the crystal's structure and ground state.", "The crystal's relaxation began in space group P4/mmm with 10 atoms in the primitive cell, and didn't keep that symmetry.", "Against the structure on which the magnetic orders were first compared, the lowest one's relaxation strains the crystal by up to 6.0%.", "The ground state leaves out spin–orbit coupling, which is strong on Ru, and can change or remove the moments, and with them the order and any gap."]}, "run_times": {"this_property": ["r²SCAN single point with electric field gradients, 2 runs (20 atoms, spin-polarised): 32 s (360 k-points) and 64 s (760 k-points) on 16 vCPUs (AMD EPYC).", "r²SCAN single point (20 atoms, 392 k-points, spin-polarised): 73 s on 16 vCPUs (AMD EPYC).", "Together these used 45 vCPU-minutes."]}}